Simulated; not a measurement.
{"formula": "K2RaAm2O7", "space_group": "I4/mmm", "property": "refractive index and optical absorption", "method": {"name": "r²SCAN by independent particles, moved to HSE06's gap, without excitons, local fields, phonons or spin–orbit coupling", "program": "dft", "known_error": "We have no test on magnets, and in our tests on 54 other crystals with direct gaps over 1.2 eV, it missed the refractive index measured below the gap by 3% on average."}, "notes": ["Spin–orbit coupling, which is left out, splits a partly filled f shell, and may change the gap and this spectrum markedly.", "The onsets share the error of HSE06's gap. We have no test on such magnets, and in our tests on four magnetic dioxides of actinides HSE06 missed the measured gap by 0.3 eV on average.", "The remaining notes are on the crystal's structure and ground state.", "Nearly all the compounds of Am and Ra from which the hull is built are copies of like elements' compounds, so a missing competing phase is likelier than usual.", "A partly filled 5f shell has several states in r²SCAN, and a calculation can end in one that is up to 0.1 eV per atom above the lowest, with another gap and another ranking of the magnetic orders. In our tests against measurement, r²SCAN bound trivalent americium too weakly, by about 0.8 eV for each Am atom, and tetravalent by 0.4. So it can make americium divalent where it really isn't.", "r²SCAN puts the filled 5f levels of americium too high and the empty ones too low, so the real gap may be much wider than r²SCAN's, as it was by 1.5 to 2 eV in our tests of three dioxides.", "With spin–orbit coupling a gap in r²SCAN is usually too narrow, so it needn't be nearer the real one than the gap without.", "r²SCAN can choose the wrong magnetic order, or give one to a crystal that really has none."], "caution": "Some of these results are doubtful; see the notes after them.", "values": {"refractive_index_at_long_wavelengths": 2.1, "electronic_permittivity": 4.42, "refractive_index_at_589_nm": 2.2, "refractive_index_at_589_nm_by_polarisation": {"across c": 2.19, "along c": 2.23}, "birefringence_at_long_wavelengths": 0.06, "birefringence_at_589_nm": 0.047, "abbe_number": 12, "onset_of_direct_absorption_at_1_per_μm_eV": 2.9, "onset_above_band_gap_eV": 0.03, "onset_of_direct_absorption_at_10_per_μm_eV": 3.95, "direct_absorption_at_589_nm_per_μm": 0, "efficiency_of_an_ideal_solar_cell_0.5_μm_thick_by_direct_absorption_percent": 5.3}, "structure": {"cell": {"a": 4.337, "c": 21.927}, "sites": [["K", "4e", 0, 0, 0.1908], ["Ra", "2a", 0, 0, 0], ["Am", "4e", 0, 0, 0.4003], ["O", "2b", 0, 0, 0.5], ["O", "4e", 0, 0, 0.3114], ["O", "8g", 0, 0.5, 0.0936]], "relaxed_in": "r²SCAN", "starting_structure": "a guess, made by putting other elements into another crystal's structure, with its cell estimated from like compounds, by learned potentials and a fit to DFT's volumes"}, "ground_state": {"method": "r²SCAN", "program": "dft", "energy_above_hull_meV_per_atom": 0, "magnetic_order": "antiferromagnetic"}, "notes_on_the_results": {"notes": ["Every transition is moved up by 1.65 eV, which makes the least direct gap 2.87 eV, as in HSE06. That is also its band gap, to within 0.02 eV.", "The transition across r²SCAN's least direct gap is forbidden or nearly so: its Kane energy 2|p|²/m is under 0.01 eV. The first transition at that point whose mean Kane energy is 1 eV or more lies 2.56 eV higher.", "Some polarisation reaches 1 per μm at 2.89 eV, and at 3.07 eV all of them do, a spread of 0.18 eV. By axis, it is first reached at 2.89 eV across c and 3.07 eV along c.", "Up to 10 eV, the mean ε₂, smoothed by 0.1 eV, has 5 peaks, of which the lowest in energy and the most prominent are 1.0 at 3.2 eV, 5.8 at 4.5 eV, 5.8 at 5.6 eV and 4.5 at 7.3 eV.", "Sunlight (AM1.5G) offers 2.7 mA/cm² above the band gap of 2.86 eV, of which a film 500 nm thick on a mirror, with no reflection at its front, absorbs 2.3. With only the radiative loss of a perfect absorber with that gap, a film's efficiency would be 5.3%. That is as uncertain as the absorption near the edge.", "The shift exceeds the gap that it corrects, so the strength of the absorption near the edge is uncertain. Where that absorption is strong, the index is uncertain too, even at long wavelengths. In a magnet one shift for all transitions is crude, and those within an ion's own shell, which colour many such crystals, are missing. With Am, spin–orbit coupling could lower the edge by anything from almost nothing to about 1.2 eV, and no value from this spectrum is corrected for that. If p, d or f levels of Am form a band edge, spin–orbit coupling mixes them, which can brighten a weak or forbidden transition, though not one that parity forbids, and can shrink the spread between polarisations. r²SCAN misplaces the f levels of Am, so the transitions from or to them are unreliable.", "The remaining notes are on the crystal's structure and ground state.", "The ground state's moments on americium are the spins alone, without the orbital moments that spin–orbit coupling brings. The real moments on americium, and their order, may be quite different, or they may vanish."]}, "run_times": {"this_property": ["HSE06 single point with band energies (24 atoms, 15 k-points, bands at 3 k-points, spin-polarised): 8.7 min on 32 vCPUs (Intel Xeon).", "PBEsol+U single point, 2 runs (24 atoms, 9 k-points, spin-polarised): 17 to 18 s each on 4 vCPUs (Intel Xeon).", "PBEsol+U search for the lowest filling of the orbitals (24 atoms, 9 k-points, spin-polarised, light settings): 19 s on 4 vCPUs (Intel Xeon).", "HSE06 single point (24 atoms, 15 k-points, spin-polarised): 4.2 min on 32 vCPUs (Intel Xeon).", "r²SCAN single point with independent-particle optics, 2 runs (24 atoms, 100 k-points, spin-polarised): 52 s (1 k-point for the optics, 91 empty bands) and 41 min (141 empty bands, k·p interpolation between the k-points) on 16 vCPUs (Intel Xeon).", "Together these used 18 vCPU-hours."]}}